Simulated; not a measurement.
{"formula": "Rb3Eu(BO3)2", "space_group": "Pnnm", "property": "refractive index and optical absorption", "method": {"name": "r²SCAN by independent particles, moved to HSE06's gap, without excitons, local fields, phonons or spin–orbit coupling", "program": "dft", "known_error": "We have no test on magnets, and in our tests on 54 other crystals with direct gaps over 1.2 eV, it missed the refractive index measured below the gap by 3% on average."}, "notes": ["Spin–orbit coupling, which is left out, splits a partly filled f shell, and may change the gap and this spectrum markedly.", "The onsets share the error of HSE06's gap. We have no test on trivalent europium, whose empty 4f level may set the gap, and in our tests on three chalcogenides of divalent europium, whose gaps start from 4f levels, HSE06 was 1 to 1.5 eV narrower than the measured gap.", "The remaining notes are on the crystal's structure and ground state.", "r²SCAN puts Eu's filled 4f levels too high, which narrows the gap of a compound of divalent Eu or closes it, and its volume can be 5% too small. It also binds trivalent Eu too weakly, by about 0.6 eV for each Eu atom beyond its usual error, in our test against measurement.", "Beside the open 4f shell of trivalent Ce, Eu or Yb, the gap in r²SCAN usually opens at the 4f levels, and was 4 to 8 times too narrow in our tests on five oxides.", "r²SCAN can choose the wrong magnetic order, or give one to a crystal that really has none."], "caution": "Some of these results are doubtful; see the notes after them.", "values": {"refractive_index_at_long_wavelengths": 1.72, "electronic_permittivity": 2.97, "refractive_index_at_589_nm": 1.83, "refractive_index_at_589_nm_by_polarisation": {"along a": 1.73, "along b": 1.79, "along c": 1.96}, "birefringence_at_long_wavelengths": 0.118, "birefringence_at_589_nm": 0.229, "abbe_number": null, "onset_of_direct_absorption_at_1_per_μm_eV": 2.58, "onset_above_band_gap_eV": 0.03, "onset_of_direct_absorption_at_10_per_μm_eV": 2.73, "direct_absorption_at_589_nm_per_μm": 0, "efficiency_of_an_ideal_solar_cell_0.5_μm_thick_by_direct_absorption_percent": 10.8}, "structure": {"cell": {"a": 7.104, "b": 9.61, "c": 5.695}, "sites": [["Rb", "2a", 0, 0, 0], ["Rb", "4g", 0.2298, 0.3335, 0], ["Eu", "2d", 0, 0.5, 0.5], ["B", "4g", 0.2305, 0.6672, 0], ["O", "4g", 0.3074, 0.7997, 0], ["O", "8h", 0.191, 0.6009, 0.211]], "relaxed_in": "r²SCAN", "starting_structure": "a guess, made by putting other elements into another crystal's structure, and relaxing or resizing it with learned potentials"}, "ground_state": {"method": "r²SCAN", "program": "dft", "energy_above_hull_meV_per_atom": 0, "magnetic_order": "ferromagnetic"}, "notes_on_the_results": {"notes": ["Every transition is moved up by 2.29 eV, which makes the least direct gap 2.56 eV, as in HSE06. That is also its band gap, to within 0.02 eV.", "The transition across r²SCAN's least direct gap, at Γ, is forbidden or nearly so: its Kane energy 2|p|²/m is under 0.01 eV. No transition at that point up to 3.0 eV higher has a mean Kane energy of 1 eV.", "Some polarisation reaches 1 per μm at 2.56 eV, and at 2.72 eV all of them do, a spread of 0.16 eV. By axis, it is first reached at 2.64 eV along a, 2.72 eV along b and 2.56 eV along c.", "Up to 10 eV, the mean ε₂, smoothed by 0.1 eV, has peaks of 2.4 at 2.9 eV and 0.41 at 4.0 eV.", "The mean index rises by 0.2678 from 656 to 486 nm, for an Abbe number of 3.1, which doesn't count, since the crystal absorbs at or near those wavelengths.", "Sunlight (AM1.5G) offers 5.6 mA/cm² above the band gap of 2.55 eV, of which a film 500 nm thick on a mirror, with no reflection at its front, absorbs 5.2. With only the radiative loss of a perfect absorber with that gap, a film's efficiency would be 10.8%. That is as uncertain as the absorption near the edge.", "The shift exceeds the gap that it corrects, so the strength of the absorption near the edge is uncertain. Where that absorption is strong, the index is uncertain too, even at long wavelengths. In a magnet one shift for all transitions is crude, and those within an ion's own shell, which colour many such crystals, are missing. Local fields, which are strong in a molecule or a molecular ion, would lower the index most along its bonds, and can halve the birefringence. r²SCAN misplaces the f levels of Eu, so the transitions from or to them are unreliable.", "The remaining notes are on the crystal's structure and ground state.", "Its Eu has a moment of about 6 μB, which marks it as trivalent, or nearly so. The real trivalent ion has no moment in its ground state, since its orbital moment, which is left out here, cancels its spin. r²SCAN also puts its one empty majority-spin 4f level at or just above the Fermi level, which closes any real gap or makes it far too narrow."]}, "run_times": {"this_property": ["HSE06 single point with band energies (24 atoms, 24 k-points, bands at 4 k-points, spin-polarised): 2.4 min on 16 vCPUs (Intel Xeon).", "r²SCAN single point with independent-particle optics (24 atoms, 128 k-points, 196 bands, k·p interpolation between the k-points, spin-polarised): 2.0 min on 16 vCPUs (Intel Xeon).", "r²SCAN single point with independent-particle optics (24 atoms, 128 k-points, 1 k-point for the optics, 53 empty bands, spin-polarised): 10 min on 16 vCPUs (Intel Xeon).", "Together these used 3.8 vCPU-hours."]}}